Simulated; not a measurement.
{"formula": "La5Ti2O12", "space_group": "C2/m", "property": "Bader charges", "method": {"name": "r²SCAN, with Bader's analysis of the density", "program": "our DFT code", "known_error": "In our tests on over 100 crystals, our DFT code's and VASP's mean charges of an element differed by 0.01 e in the median, and by about 0.3 e at most, in perchlorates, where our DFT code's match a calculation with all the electrons."}, "notes": ["Sites are numbered by element in the order of the structure's list, and are given only where an element's atoms differ by 0.05 e or more.", "A Bader charge is not an oxidation state: in a salt it's usually smaller, and in an alloy it also counts how the atoms share the space.", "Our own script averages the atoms' charges, and gives any maximum of the density on a bond between two like atoms of a non-metal or metalloid to those atoms.", "Electrons between the atoms, as in an electride, count as an atom's unless the density has a maximum there.", "The remaining notes are on the crystal's structure and ground state.", "Without a U, r²SCAN can turn an insulating oxide or halide with moments into a metal.", "r²SCAN can give a metal moments that are too large, or that the real one lacks, and can choose the wrong order."], "caution": "The crystal's structure or ground state is in some doubt; see the notes after the results.", "structure": {"cell": {"a": 12.854, "b": 6.072, "c": 7.732, "beta": 107.27}, "sites": [["La", "2a", 0, 0, 0], ["La", "4i", 0.3054, 0, 0.6607], ["La", "4i", 0.3105, 0, 0.1463], ["Ti", "4h", 0, 0.2366, 0.5], ["O", "4i", 0.0016, 0, 0.6699], ["O", "4i", 0.4983, 0, 0.6699], ["O", "8j", 0.1554, 0.2481, 0.0789], ["O", "8j", 0.1567, 0.2635, 0.5775]], "relaxed_in": "r²SCAN", "starting_structure": "a calculated one from the Alexandria database"}, "values": {"mean_charges_e": {"La": 2.16, "Ti": 2.32, "O": -1.29}, "charges_of_unlike_sites_e": {"La1": 2.2, "La2": 2.17, "La3": 2.13, "O1": -1.24, "O2": -1.27, "O3": -1.34, "O4": -1.26}, "mean_basin_volumes_Å3": {"La": 18.8, "Ti": 7.0, "O": 15.0}}, "ground_state": {"method": "r²SCAN", "program": "our DFT code", "energy_above_hull_meV_per_atom": 72, "magnetic_order": "ferromagnetic", "kind_of_order_is_decided_in_this_method": false}, "notes_on_the_results": {"notes": ["The remaining notes are on the crystal's structure and ground state.", "The magnetic order is undecided, since the lowest states are too close to rank with confidence."]}, "run_times": {"this_property": ["Our DFT code, r²SCAN single point with Bader charges (19 atoms, 360 k-points, spin-polarised): 49 s on 16 vCPUs (AMD EPYC)."]}}